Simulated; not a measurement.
{"formula": "EuAmO4", "space_group": "R-3m", "property": "magnetic ground state among collinear orders", "method": {"name": "r²SCAN", "program": "dft", "known_error": "On compounds of Ce, Yb and the actinides in our tests, it told rightly whether a magnet has a net moment or is an antiferromagnet in 29 of 41, and gave moments to 30 of 43 that have no magnetic order."}, "notes": ["The moments are spins alone, and a site's is that within a sphere whose radius is about 0.4 of its atom's shortest bond.", "A label such as O1 counts that element's sites, in the structure's order.", "The values with spin–orbit coupling rest on a further run, with no atom moved and the spins started along c. All the others leave it out.", "The polarisation is averaged over about 0.1 eV.", "One compound that might be among its lowest competing phases, Eu₅Am₅O₁₉ (structure by analogy, space group P1, with 29 atoms in its primitive cell), went uncalculated, so the energy above the hull may be too low.", "Nearly all the compounds of Am from which the hull is built are copies of like elements' compounds, so a missing competing phase is likelier than usual.", "r²SCAN can make the volume of a compound of divalent Eu 5% too small. It also binds trivalent Eu too weakly, by about 0.6 eV for each Eu atom beyond its usual error, in our test against measurement.", "A partly filled 5f shell has several states in r²SCAN, and a calculation can end in one that is up to 0.1 eV per atom above the lowest, with another gap and another ranking of the magnetic orders. In our tests against measurement, r²SCAN bound trivalent americium too weakly, by about 0.8 eV for each Am atom, and tetravalent by 0.4. So it can make americium divalent where it really isn't.", "The moments on americium are the spins alone, without the orbital moment. In trivalent americium, the usual kind, the orbital moment cancels the spin, so americium may really have no moment.", "The fillings of the 5f orbitals in these states weren't compared, so some of the difference between them may not be a coupling of the spins.", "r²SCAN can give a metal moments that are too large, or that the real one lacks, and can choose the wrong order."], "caution": "Some of these results are doubtful; see the notes after them.", "structure": {"cell": {"a": 3.848, "c": 18.24}, "sites": [["Eu", "3a", 0, 0, 0], ["Am", "3b", 0, 0, 0.5], ["O", "6c", 0, 0, 0.1326], ["O", "6c", 0, 0, 0.3822]], "relaxed_in": "r²SCAN", "starting_structure": "a guess, made by putting other elements into another crystal's structure, with its cell estimated from like compounds, by learned potentials and a fit to DFT's volumes"}, "values": {"magnetic_order": "ferromagnetic", "kind_of_order_is_decided_in_this_method": true, "net_moment_μB_per_formula_unit": 10.0, "magnetisation_T": 1.5, "site_moments_μB": {"Eu": 5.98, "Am": 4.22, "O1": -0.26, "O2": -0.2}, "spin_polarisation_at_fermi_level_percent": 100, "whole_band_gap_of_the_insulating_spin_eV": 3.64, "with_spin_orbit": {"sizes_of_spin_moments_μB": {"Eu": 5.95, "Am": 3.97, "O": 0.2}, "net_spin_moment_μB_per_formula_unit": 9.83}, "without_it_on_the_same_k_points": {"sizes_of_spin_moments_μB": {"Eu": 5.98, "Am": 4.22, "O": 0.23}, "net_spin_moment_μB_per_formula_unit": 10.0}, "list_of_orders": [{"order": "parallel spins", "energy_meV_per_magnetic_atom": 0}, {"order": "spins opposed in none of the Am–Am pairs at 3.85 Å, all at 6.47 Å and half of the Am–Eu pairs at 3.77 Å", "energy_meV_per_magnetic_atom": 32}, {"order": "Am opposed to Eu (spins opposed in none of the Am–Am pairs at 3.85 Å, none at 6.47 Å and all of the Am–Eu pairs at 3.77 Å)", "energy_meV_per_magnetic_atom": 58}]}, "ground_state": {"method": "r²SCAN", "program": "dft", "energy_above_hull_meV_per_atom": 0}, "notes_on_the_results": {"notes": ["By their coarse meshes of k-points, the list's energies can be several meV off.", "Its Eu has a moment of about 6 μB, which marks it as trivalent, or nearly so. The real trivalent ion has no moment in its ground state, since its orbital moment, which is left out here, cancels its spin. r²SCAN also puts its one empty majority-spin 4f level at or just above the Fermi level, which closes any real gap or makes it far too narrow.", "This is the lowest state found from seven collinear starts. The list's distances and energies, per Eu or Am atom, are from rougher runs with fewer k-points, on the structure relaxed from parallel spins. With the two compared states relaxed and with the full k-points, the best other state lies 31 meV per Eu or Am atom higher. The list leaves out further states, from +94 up.", "It is a half-metal, with its gap in the minority spin. r²SCAN puts europium's filled 4f states too high, which often closes a gap, and then makes its magnetic order and spin polarisation unreliable. In that functional the crystal's electrons nearly fill whole bands, so the real one may well be a semiconductor. r²SCAN puts the filled 5f levels of americium too high and the empty ones too low, which can close a gap, and then makes its magnetic order and spin polarisation unreliable. Such salts are usually insulators, so the real crystal may well have a gap."]}}